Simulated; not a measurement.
{"formula": "Y2ScGa2", "space_group": "C2/m", "property": "magnetic ground state among collinear orders", "method": {"name": "r²SCAN", "program": "dft", "known_error": "On metals with no moment on V to Ni or in an f shell in our tests, it told rightly whether a magnet has a net moment or is an antiferromagnet in 4 of 7, gave moments to 7 of 18 that have no magnetic order, and made weak magnets' moments several times too large. Its competing phases and elements may have used any of our builds. Put on one zero, their energies agreed within 0.13 meV per atom in nine of ten, but about one magnetic run in fifty ended in another state."}, "notes": ["The moments are spins alone, and a site's is that within a sphere whose radius is about 0.4 of its atom's shortest bond.", "A label such as Y1 counts that element's sites, in the structure's order.", "The polarisation is averaged over about 0.1 eV."], "caution": "Some of these results are doubtful; see the notes after them.", "values": {"magnetic_order": "ferromagnetic", "kind_of_order_is_decided_in_this_method": false, "net_moment_μB_per_formula_unit": 1.05, "magnetisation_T": 0.1, "site_moments_μB": {"Y1": 0.14, "Y2": 0.16, "Sc": 0.12}, "spin_polarisation_at_fermi_level_percent": 1, "list_of_orders": [{"order": "parallel spins", "energy_meV_per_magnetic_atom": 0}, {"order": "spins opposed in half of the Y2–Y2 pairs at 3.85 Å (0.2 μB on only half of the Y)", "energy_meV_per_magnetic_atom": 4.9}, {"order": "parallel spins (0.1 μB on Y)", "energy_meV_per_magnetic_atom": 8.5}, {"order": "no moments", "energy_meV_per_magnetic_atom": 25}]}, "structure": {"cell": {"a": 11.952, "b": 4.29, "c": 10.755, "beta": 118.75}, "sites": [["Y", "4i", 0.0181, 0, 0.1847], ["Y", "4i", 0.1851, 0, 0.5999], ["Sc", "4i", 0.2834, 0, 0.1322], ["Ga", "4i", 0.3758, 0, 0.9341], ["Ga", "4i", 0.4809, 0, 0.6097]], "relaxed_in": "r²SCAN", "starting_structure": "a calculated one from the Alexandria database"}, "ground_state": {"method": "r²SCAN", "program": "dft", "energy_above_hull_meV_per_atom": 58}, "notes_on_the_results": {"notes": ["By their coarse meshes of k-points, the list's energies can be several meV off.", "Another structure of this formula, one from OQMD in space group P4/mbm, lies 47 meV per atom below the crystal.", "The magnetic order is undecided, since a rougher run with opposed spins, which are slight within the atomic spheres, ended near or below parallel spins and wasn't followed up. The values are for the lowest of the other states. DFT often gives a metal weak moments that the real one lacks, so this one's may not be real.", "No state is clearly lower than this one, of those found from 12 collinear starts. The list's distances and energies, per Y or Sc atom, are from rougher runs with fewer k-points, on the structure relaxed from parallel spins. With the two compared states relaxed and with the full k-points, the best other state lies 4.7 meV per Y or Sc atom higher. One rougher run, whose opposed spins are slight within the atomic spheres, ended 0.5 meV per Y or Sc atom above parallel spins, and isn't counted among the other states. So parallel spins may lead by less or not at all."]}}